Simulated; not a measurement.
{"formula": "SrHfS3", "space_group": "Pnma", "property": "point defect", "of": {"defect": "Sr vacancy"}, "method": {"name": "HSE06 supercell at one k-point, with the atoms held where r²SCAN left them after a search in PBEsol, and corrected for its size", "program": "VASP 6.6.1, with our DFT code for the band gap and the permittivities, and pydefect 0.10.1 for the correction", "known_error": "This sort of defect wasn't checked systematically, but donors' levels deeper than 0.1 eV were 0.3 eV from measured ones on average, and anion vacancies' 0.5 eV."}, "notes": ["Charges from +4 to −2 were calculated, in a supercell of 60 atoms whose images lie 9.8 Å apart. There, at one mean-value k-point, away from Γ, VASP relaxed 52 defect structures with PBEsol, and then, with r²SCAN, the best at each charge that the defect held. A relaxation stops, often at its first step in the second functional, once it is predicted to gain under 4 meV more in the first or 8 meV in the second, and that gain is counted. One that runs out of steps may have up to 50 meV left. The size correction (after Kumagai and Oba) uses a static permittivity of 36 to 40 by axis.", "At a charge of 0 or above, the vacancy's holes can bond the anions around it in many ways. So further starting structures brought those anions together, or moved one towards the empty site. The most promising new structures, if any, were also relaxed in r²SCAN, and count where it finds them clearly lower. A still lower one isn't ruled out.", "Only the nearest neighbours are listed, so longer bonds may be left out.", "The remaining notes are on the crystal's structure and ground state.", "The gap in r²SCAN is typically 20 to 30% too narrow, by our tests.", "With spin–orbit coupling a gap in r²SCAN is usually too narrow, so it needn't be nearer the real one than the gap without."], "caution": "Some of these results are doubtful; see the notes after them.", "structure": {"cell": {"a": 7.088, "b": 9.746, "c": 6.741}, "sites": [["Sr", "4c", 0.0768, 0.25, 0.4768], ["Hf", "4a", 0, 0, 0], ["S", "4c", 0.4823, 0.25, 0.5941], ["S", "8d", 0.1981, 0.548, 0.694]], "relaxed_in": "r²SCAN", "starting_structure": "a calculated one from the Materials Project"}, "values": {"host_band_gap_eV": 2.32, "stable_charges": null, "transition_levels": [{"charges": "+4/+2", "above_valence_band_eV": null, "below_conduction_band_eV": null}, {"charges": "+2/-2", "above_valence_band_eV": 0.92, "below_conduction_band_eV": 1.4}]}, "ground_state": {"method": "r²SCAN", "program": "our DFT code", "energy_above_hull_meV_per_atom": 7, "magnetic_order": "none"}, "notes_on_the_results": {"notes": ["VASP then ran HSE06 on seven of the defect's structures and on the perfect cell, with the atoms held. Those are the states that were stable in r²SCAN or might become so, and the hybrid hasn't tested any other charge. The valence-band top is the perfect cell's highest level, moved by r²SCAN's step from its k-point to the true top, and the gap of 2.3 eV is HSE06's by our DFT code. These values leave out spin–orbit coupling, which narrows the ground state's gap by 0.11 eV.", "As the Fermi level rises through the gap, the defect's charge seems to go from +4 to +2, then −2. (+4/+2) isn't settled: at a charge of +3, its electron might trap itself in so polar a crystal, and no distortion that would trap it was calculated. Whatever that state's energy, the charges +4 and +2 cross 0.40 eV above the valence-band top and 1.92 eV below the conduction-band bottom. The charge of +2 may not be stable at all, since the state at a charge of +3 may lie lower. (+2/−2) lies 0.92 eV above the valence-band top and 1.40 eV below the conduction-band bottom. It takes more than one electron at once (negative U), and there the charge +1 lies 0.90 eV higher, 0 lies 0.56 eV higher and −1 lies 0.63 eV higher.", "Counting from the valence-band top, the study from r²SCAN's energies, in the same gap, has (+4/+2) unsettled at 0.29 eV; (+2/−2) at 0.83 eV.", "At a charge of −2, its 8 nearest S (at first 2.97 to 3.36 Å away) move by up to 0.1 Å outwards and 0.1 Å inwards. At a charge of +2, one S atom nearby moves 3.2 Å, into the empty site, and then has 2 S at 2.08 Å. At a charge of +4, one S atom nearby moves 3.2 Å, into the empty site, and then has 2 S at 2.07 Å, and 5 atoms have between them formed 3 S–S bonds of 2.07 to 2.11 Å.", "The study in r²SCAN has these doubts, which the hybrid hasn't tested. With the Fermi level at the valence-band top, Hf on Sr's site and a distant vacancy of Hf together cost 1.0 eV less, so there this vacancy may turn into such a pair.", "The remaining notes are on the crystal's structure and ground state.", "The crystal lies 7 meV per atom above another structure of this formula, one from OQMD in space group Pnma too but with its atoms arranged differently."]}, "run_times": {"this_property": ["Our DFT code, r²SCAN single point (20 atoms, 24 k-points): 33 s on 4 vCPUs (AMD EPYC).", "Our DFT code, HSE06 single point with band energies (20 atoms, 24 k-points, bands at 5 k-points): 4.3 min on 16 vCPUs (AMD EPYC).", "Our DFT code, r²SCAN single point with band energies (20 atoms, 54 k-points, bands at 4 k-points): 37 s on 4 vCPUs (AMD EPYC).", "Our DFT code, r²SCAN DFPT Γ-point phonons, permittivity and Born charges with their ground state (20 atoms, 36 k-points, further k-points of its own for the field's response): 3.1 min on 16 vCPUs (AMD EPYC).", "pydefect, finite-size charge corrections, 56 runs: 2 to 4 s each on 4 vCPUs (AMD EPYC), summing to 2.0 min.", "Its runs, timed or not, include those on the perfect crystal, and the semilocal search for the defect's structures."]}}